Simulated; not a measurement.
{"what": "The passage of one Hf atom through monolayer 1H-WSe₂ with one W vacancy.", "series": ["Metals through monolayer 1H-WSe₂ with one W vacancy (the metal changes)", "Hf through openings in monolayer 1H-WSe₂ (the opening changes)", "Hf through sheets with one metal vacancy (the sheet changes)"], "method": "Plane-wave PAW DFT in our DFT code, with a smooth cutoff about 450 eV, Gaussian smearing of 0.01 eV, a dipole correction and a search for lower electronic states at each minimum and top. Structures, and every value that names no other method, are from r²SCAN+rVV10 on Γ alone, at its own lattice constant. The values of HSE06+rVV10, rev-vdW-DF2, RPBE are single points at those structures, and not their own minima or saddles. HSE06's rVV10 has our DFT code's own fitted damping. RPBE has no dispersion. Each value under energies includes the change that r²SCAN+rVV10 gave on a Γ-centred 3×3 k-mesh. The periodic cell is neutral, with one guest, and the sheet free-standing, with no substrate, metal film or field. Energies are static, with no zero-point or thermal terms, and with collinear spin and no spin–orbit coupling.", "search": "The learned potential PET-MAD-S 1.6 proposed the structures: it dropped the atom on up to ten spots of each face (or of one, where they're alike) and put it at 16 random places in the sheet, all within 2.5 Å of the defect's middle, and relaxed 2 ways through, of which 1 had its minima relaxed in DFT. The minima and tops given here were then relaxed in r²SCAN+rVV10, with every atom free and the cell fixed, the tops by a climbing elastic band. The atom was also dropped into the widest channel in r²SCAN+rVV10 itself. The path is the lowest over all those hops, which may be joined through copies by symmetry. Hops that looked far lower than the highest weren't climbed. No path was tried on which the atom stays behind in place of one of the sheet's, so a lower route may exist.", "lab_check": "The barriers are unchecked, as we found no measured one for a metal's passage through a known opening. Against related measurements, mostly on supported sheets or bulk crystals, r²SCAN+rVV10 missed two of our marks. Taking a top under the free atom's energy plus 0.3 eV as passable, it gave 4 of 5 reported outcomes (3 of them inferred with DFT's help), but not the only one that was blocked, Au at bilayer silica. For K on graphene it gave a binding 46% (0.46 eV) stronger, and a height just over 7% lower, than those on graphite, against marks of 25% and 7%. It met our marks on 6 bond lengths in graphene's holes (1.2% off on average; 4 are EXAFS fits of N-doped carbon powders) and on adatoms' sites and magnetism (5 of 6 right, but not Co's site).", "known_errors": "The search can miss a lower path or minimum. A second one, with other random starts and twice the effort, moved 5 of 58 random cases' barriers by over 0.1 eV: one down by 0.4 eV (53%), and four up by 8 to 14%. Another learned potential led DFT to a barrier over 0.1 eV lower in 2 of 27 (by 4 to 5%), and to such a deeper minimum in 1 of 28 (by 7% of its binding). Cells about twice as large moved 10 barriers by 0.05 eV on average (1.5% of their mean, but 45% of the smallest), and their binding energies by up to 7%, though the cases that depend most on the k-mesh weren't among them. In 4 cases VASP, on the same structures, differed by up to 0.02 eV in the barrier (at most 8%) and up to 0.13 eV in the binding energy (29% of that one).", "definitions": "A minimum counts if the guest has pulled none of the sheet's atoms from its place and lies within 3.3 Å of the defect's axis, or else only where no other was found. A landing is the lowest such one that an atom dropped from that side relaxed into, which can lie within the sheet, or at which the proposed paths stopped at over 2.2 Å from the middle on that side, if the way from there has the same top. A barrier is the path's top over that landing, so it leaves out the energy to get away again afterwards. The binding energy is the free atom's and the empty sheet's, less that of the deepest minimum that counts, which needn't lie on the path. A height is over the sheet's middle plane, as that lies about the atom. The solid metal is hcp Hf.", "empty_sheet": {"cell": "W26Se54", "unstrained_lattice_constant_A": 3.299, "faces_are_alike": false, "widest_straight_channel_radius_to_the_nuclei_A": 1.87, "cell_moment_muB": {"r²SCAN+rVV10": 0.0, "HSE06+rVV10": 0.0, "rev-vdW-DF2": 0.0, "RPBE": 0.0}, "highest_filled_and_lowest_empty_level_from_the_upper_vacuum_eV": {"r²SCAN+rVV10": [-5.15, -4.73], "HSE06+rVV10": [-5.41, -4.64]}, "about": "This is the lowest form that was found from starts near the plain cut. One whose atoms have hopped to other sites could be lower.", "largest_move_as_the_opening_relaxed_A": 0.28}, "free_atom_moment_muB": {"r²SCAN+rVV10": 2.0, "HSE06+rVV10": 2.0, "rev-vdW-DF2": 2.0, "RPBE": 2.0}, "outcome": "From above the atom relaxes as far as it does from below, so no barrier was found on the way in. What holds it back is the depth of its minimum. From below, another drop stopped further out, at a height of -2.3 Å and 7.3 eV higher in r²SCAN+rVV10, and the hop in from there wasn't climbed. In r²SCAN+rVV10 the opening holds the atom 11.4 eV more tightly than the perfect sheet does, so getting away costs more than passing.", "energies": {"barrier_from_above_eV": {"r²SCAN+rVV10": 0.0}, "barrier_from_below_eV": {"r²SCAN+rVV10": 0.0}, "binding_energy_eV": {"r²SCAN+rVV10": 13.21, "HSE06+rVV10": 13.85, "rev-vdW-DF2": 12.4, "RPBE": 11.53}, "deepest_minimum_over_the_solid_metal_eV": {"r²SCAN+rVV10": -6.52}, "deepest_minimum_over_an_adatom_on_the_perfect_sheet_eV": {"r²SCAN+rVV10": -11.43, "HSE06+rVV10": -12.2, "rev-vdW-DF2": -10.75, "RPBE": -10.55}}, "agreement": {"binding_energy": "The 4 functionals span 2.32 eV (18% of r²SCAN+rVV10's value), and agree on the sign."}, "landing_from_above": {"height_A": -0.0, "nearest_neighbours_A": {"Se": [2.61, 2.61, 2.61, 2.61, 2.65, 2.65], "W": [3.29, 3.29, 3.38, 3.38, 3.43, 3.43]}, "guest_hirshfeld_moment_muB": 0.19, "guest_bader_charge_e": 1.86, "largest_move_of_a_sheet_atom_A": 0.36, "cell_moment_muB": {"r²SCAN+rVV10": 2.0, "HSE06+rVV10": 2.0, "rev-vdW-DF2": 2.0, "RPBE": 2.0}, "highest_filled_and_lowest_empty_level_from_the_upper_vacuum_eV": {"r²SCAN+rVV10": [-5.3, -5.03], "HSE06+rVV10": [-5.53, -4.95]}}, "landing_from_below": {"height_A": 0.0, "nearest_neighbours_A": {"Se": [2.61, 2.61, 2.61, 2.61, 2.65, 2.65], "W": [3.3, 3.3, 3.38, 3.38, 3.43, 3.43]}, "guest_hirshfeld_moment_muB": 0.19, "guest_bader_charge_e": 1.86, "largest_move_of_a_sheet_atom_A": 0.33, "cell_moment_muB": {"r²SCAN+rVV10": 2.0, "HSE06+rVV10": 2.0, "rev-vdW-DF2": 2.0, "RPBE": 2.0}, "highest_filled_and_lowest_empty_level_from_the_upper_vacuum_eV": {"r²SCAN+rVV10": [-5.29, -5.03], "HSE06+rVV10": [-5.53, -4.95]}}, "structures": {"about": "Cartesian positions in Å, from r²SCAN+rVV10, of the guest and of 24 of the sheet's atoms about its way.", "cell": [[14.846, 8.572, 0.0], [-14.846, 8.572, 0.0], [0.0, 0.0, 17.0]], "empty": ["W 3.34 -0.06 0.00", "Se -3.28 1.87 1.69", "Se -3.23 1.89 -1.60", "Se 1.62 -0.92 1.52", "Se 1.77 -1.02 -1.77", "W -1.61 2.90 0.11", "Se 0.00 2.09 1.87", "Se 0.00 1.78 -1.42", "Se -1.64 4.77 -1.61", "W 1.61 2.90 0.11", "Se 3.28 1.87 1.69", "Se 3.23 1.90 -1.60", "Se 1.64 4.77 -1.61", "W -1.73 -2.85 -0.11", "Se 0.00 -3.72 1.54", "Se 0.00 -3.79 -1.74", "W 1.73 -2.85 -0.12", "Se 3.31 -3.81 1.62", "Se -3.31 -3.81 1.62", "Se -4.99 -0.98 1.66", "Se -4.99 -0.96 -1.69", "W -3.34 -0.06 0.00", "Se -1.63 -0.92 1.52", "Se -1.76 -1.02 -1.76"], "landing_from_above": ["Hf -0.04 0.03 -0.01", "W 3.39 -0.04 0.00", "Se -3.31 1.91 1.67", "Se -3.31 1.91 -1.67", "Se 1.73 -1.00 1.67", "Se 1.74 -1.00 -1.67", "W -1.68 2.89 0.00", "Se 0.00 2.01 1.69", "Se 0.01 2.01 -1.70", "Se -1.66 4.79 -1.66", "W 1.65 2.95 0.00", "Se 3.29 1.90 1.64", "Se 3.29 1.90 -1.65", "Se 1.66 4.82 -1.68", "W -1.73 -2.91 0.00", "Se 0.00 -3.80 1.64", "Se 0.00 -3.80 -1.65", "W 1.73 -2.91 0.00", "Se 3.34 -3.84 1.68", "Se -3.34 -3.84 1.68", "Se -4.98 -0.96 1.66", "Se -4.98 -0.96 -1.66", "W -3.34 0.01 0.00", "Se -1.73 -1.01 1.69", "Se -1.74 -1.01 -1.70"], "landing_from_below": ["Hf 0.00 -0.05 0.00", "W 3.38 -0.04 0.00", "Se -3.29 1.90 1.65", "Se -3.29 1.90 -1.65", "Se 1.74 -1.00 1.70", "Se 1.74 -1.00 -1.69", "W -1.66 2.95 0.00", "Se 0.00 2.00 1.67", "Se 0.00 2.00 -1.67", "Se -1.66 4.81 -1.68", "W 1.66 2.95 0.00", "Se 3.29 1.90 1.65", "Se 3.29 1.90 -1.65", "Se 1.66 4.81 -1.68", "W -1.66 -2.90 0.00", "Se 0.00 -3.82 1.67", "Se 0.00 -3.82 -1.67", "W 1.66 -2.90 0.00", "Se 3.32 -3.83 1.66", "Se -3.32 -3.83 1.66", "Se -5.00 -0.97 1.68", "Se -5.00 -0.97 -1.68", "W -3.38 -0.04 0.00", "Se -1.74 -1.00 1.70", "Se -1.74 -1.00 -1.69"]}, "run_times": ["relaxation with r²SCAN+rVV10 in our DFT code (3 atoms): 8 s on 8 vCPUs (AMD EPYC).", "starting structures, relaxed by the learned potential PET-MAD-S 1.6 (80 atoms): 45 s on 4 vCPUs (AMD EPYC).", "r²SCAN+rVV10 relaxations in our DFT code, with searches for lower electronic states, 28 runs (80 to 81 atoms): 159 to 1,695 s each on 16 vCPUs (AMD EPYC, Intel Xeon).", "a search for resting places and paths, by the learned potential PET-MAD-S 1.6 (81 atoms): 371 s on 8 vCPUs (AMD EPYC).", "single points in our DFT code, with searches for lower electronic states, by r²SCAN+rVV10, rev-vdW-DF2, RPBE, 4 runs (1 to 81 atoms): 75 to 3,481 s each on 16 vCPUs (AMD EPYC, Intel Xeon).", "HSE06+rVV10 single point in our DFT code, started from r²SCAN+rVV10's, with searches for lower electronic states, 2 runs (81 atoms): 73 to 77 s each on one H100.", "HSE06+rVV10 single point in our DFT code, started from r²SCAN+rVV10's, with searches for lower electronic states, 2 runs (1 to 80 atoms): 18 to 51 s each on one H200.", "r²SCAN+rVV10 relaxation of the solid metal in our DFT code (2 atoms): 29 s on 8 vCPUs (AMD EPYC)."]}